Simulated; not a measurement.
{"formula": "SrSiO3", "space_group": "Pm-3m", "property": "point defect", "of": {"defect": "Li on Sr's site"}, "method": {"name": "r²SCAN supercell at one k-point, searched from several starting structures in PBEsol, corrected for its size, and set against HSE06's band edges", "program": "VASP 6.6.1, with our DFT code for the band edges and the permittivity, and pydefect 0.10.1 for the correction", "known_error": "Twenty-four acceptors' levels were 0.26 eV from measured ones on average, and mostly too deep, and localised holes were up to 0.8 eV too deep; formation energies were 0.5 eV off for Schottky and Frenkel pairs, nearly all in halides, and a like calculation of neutral oxygen vacancies was 0.8 eV off."}, "notes": ["Charges from +1 to −1 were calculated, in a supercell of 80 atoms whose images lie 10.3 Å apart. There, at one mean-value k-point, away from Γ, VASP relaxed ten defect structures with PBEsol, and then, with r²SCAN, the best at each charge that the defect held. A relaxation stops, often at its first step in the second functional, once it is predicted to gain under 4 meV more in the first or 8 meV in the second, and that gain is counted. One that runs out of steps may have up to 50 meV left. The size correction (after Kumagai and Oba) uses a static permittivity of 21.", "The remaining notes are on the crystal's structure and ground state.", "The gap in r²SCAN is typically 20 to 30% too narrow, by our tests."], "caution": "Some of these results are doubtful; see the notes after them.", "values": {"host_band_gap_eV": 4.71, "stable_charges": [0, -1], "further_charges_may_be_stable": true, "transition_levels": [{"charges": "0/-1", "above_valence_band_eV": 0.63, "below_conduction_band_eV": 4.09, "kind": "hole localised at the defect"}], "formation_energy_with_fermi_level_at_valence_band_top_eV": {"+1": 2.54, "0": 2.09, "-1": 2.72}, "formation_energy_with_fermi_level_in_mid_gap_eV": 0.36, "growth_for_these_energies": {"favours_the_defect": "most", "chemical_potentials_from_elements_at_0_K_eV": {"Li": -3.14, "Sr": -5.91}, "in_equilibrium_with": ["the phases into which the crystal would decompose, in its place", "O₂ gas at 1000 K and 1 bar", "solid SiO₂ from the Materials Project", "solid Sr₂SiO₄ from the Materials Project", "solid Li₂Si₂O₅ from the Materials Project"]}, "unpaired_electrons": {"0": 1, "-1": 0}, "capture_of_a_carrier": {"charge_before": 0, "captures": "electron", "zero_phonon_line_eV": 4.08, "relaxation_energy_eV": 1.03, "mean_phonon_energy_meV": 75, "huang_rhys_factor": 13.7, "classical_barrier_to_nonradiative_capture_eV": 2.25, "emission_peak_if_radiative_eV": 3.05, "emission_width_at_300_K_eV": 0.69}}, "structure": {"cell": {"a": 3.658}, "sites": [["Sr", "1a", 0, 0, 0], ["Si", "1b", 0.5, 0.5, 0.5], ["O", "3c", 0, 0.5, 0.5]], "relaxed_in": "r²SCAN", "starting_structure": "a calculated one from the Materials Project"}, "ground_state": {"method": "r²SCAN", "program": "our DFT code", "energy_above_hull_meV_per_atom": 278, "magnetic_order": "none"}, "notes_on_the_results": {"notes": ["Aligned by the mean electrostatic potential, HSE06's valence-band top lies 0.89 eV below r²SCAN's, and its conduction-band bottom 0.08 eV above r²SCAN's, whose gap is 3.74 eV with the supercell's settings. Unless it is said below, a deep level stays put while those edges move, so its depth changes by that edge's shift.", "At the level (0/−1) the hole is localised on a single O (one with 1 Li, 2 Si and 3 Sr neighbours). Its energy is taken from the orbital that it empties, in the distorted cell with that orbital filled, since r²SCAN would spread it out, and moves with the valence-band top from r²SCAN to HSE06. It isn't known whether the defect can turn positive, since no starting structure put a second hole into the first one's distortion.", "At a charge of −1, it has 8 O at 2.17 to 2.67 Å, where Sr had 12 O at 2.59 Å (of which 4 O are now 3.03 Å away), and lies 0.6 Å off the site. At a charge of 0 the defect has the localised hole. 50% of its orbital is on one O, with 29% in all on two more O nearby. The first O's 2 bonds to Si, of 1.81 Å, lengthen by 0.07 Å, its bond to Li, of 2.20 Å, lengthens by 0.70 Å, and its 3 bonds to Sr, of 2.58 to 2.62 Å, lengthen by between 0.00 and 0.04 Å.", "At a charge of +1 it or the atoms near it can rearrange, but the best such structure that was found misses being stable by 0.45 eV where it comes nearest: it has 12 O at 2.40 to 2.88 Å, where Sr had 12 O at 2.59 Å, and two O have formed a bond of 1.56 Å.", "These energies put the crystal 222 meV per atom above its competing phases of other formulas, so it is taken as level with them, which narrows the chemical potentials' range or fixes them.", "At a charge of 0 the defect can capture an electron from the conduction-band bottom, which frees 4.08 eV. The atoms then move, by 2.2 amu^½ Å in mass-weighted distance, and give 1.03 eV to phonons, so the emission peaks at 3.05 eV. Of that relaxation, 0.44 eV is the correction for the cell's size, mostly for the ions' polarisation beyond it. The motion and its forces are only those within the cell. By the forces that set off that motion, the phonons' mean energy is 75 meV, and so the Huang–Rhys factor is 14. That makes the band 0.66 eV wide at half its height in the cold, and 0.69 eV at 300 K. The two states' parabolas cross 2.3 eV up, which is the classical barrier to capture without light. Any error in HSE06's gap passes into these energies. Stiff modes rule the phonons' mean energy, so the Huang–Rhys factor is a lower bound. In our tests in GaN, this method's emission peaks were 0.15 to 0.9 eV too low.", "By this method a hole also traps itself in the perfect crystal, by 0.32 eV, so no more than the rest of its depth binds it to the defect.", "O₂ is taken as no richer than at 1000 K and 1 bar, and all else is at 0 K. With the Fermi level less than 2.00 eV below the conduction-band bottom its energy is below zero, so it would form until it had pushed the Fermi level back. No growth is in equilibrium with so unstable a crystal. Its own atoms' chemical potentials are on average 0.22 eV higher than those that are used, and one element's may be many times that, which would shift the formation energies, but not the levels.", "Only the nearest neighbours are listed, so longer bonds may be left out. HSE06 often makes so wide a gap too narrow, by a few tenths of an eV or, in the widest, by over 2 eV, so levels may lie further from one edge or both than is given, and one just inside the true gap may be missed. The edges' error also passes into the formation energies of charged states, and of those with a shallow or localised carrier.", "The remaining notes are on the crystal's structure and ground state.", "The crystal lies 278 meV per atom above another structure of this formula, a measured one (COD 2006166) in space group C2/c."]}, "run_times": {"this_property": ["Our DFT code, r²SCAN single point (5 atoms, 256 k-points): 5 s on 4 vCPUs (Intel Xeon Platinum 8259CL).", "Our DFT code, HSE06 single point with band energies (5 atoms, 5×5×5 k-mesh, bands at 1 k-point): 6 s on 16 vCPUs (AMD EPYC).", "Our DFT code, r²SCAN single point with band energies (5 atoms, 500 k-points, bands at 4 k-points): 5 s on 4 vCPUs (AMD EPYC).", "Our DFT code, r²SCAN DFPT Γ-point phonons, permittivity and Born charges with their ground state (5 atoms, 256 k-points, further k-points of its own for the field's response): 11 s on 4 vCPUs (AMD EPYC).", "pydefect, finite-size charge corrections, 17 runs: 2 to 3 s each on 4 vCPUs (Intel Xeon), summing to 35 s.", "Its runs, timed or not, include those on the perfect crystal, and any on an element, but not those behind its hull of competing phases."]}}